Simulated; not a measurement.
{"material": "amorphous Al₅₆B₄₄ oxynitride with 10% N", "family": "silicate glasses and oxynitrides", "design": {"base": "Al", "second": "B", "second_percent": 44, "third": null, "third_percent": 0, "fourth": null, "fourth_percent": 0, "nitrogen": 10}, "nominal_atomic_percent": {"Al": 23.06, "B": 18.12, "N": 5.88, "O": 52.94}, "method": "One cell of this glass, which learned potentials quenched from the melt and DFT then relaxed. One cell's values scatter about the glass's. Springs kept the hot anions from pairing. So fast a quench leaves more disorder than a real glass has, and the composition may really crystallise or unmix. VASP then calculated the cells in r²SCAN+rVV10 at one k-point, without spin. A cell counts as relaxed if no force is over 0.15 eV/Å. A learned potential proposes how the ions follow a strain or a field, and directions in which it slides are pinned. That can leave one cell's modulus a fifth too high. The moduli are Voigt's averages, an upper bound. Neighbours are counted within 1.32 times the cation's usual distance to its three nearest anions, and their means are over the cations. The mean bond length averages each kind of bond's median. The formation energy is from the elements' crystals and molecules, whose runs had their own cutoff and k-meshes, with no correction. The electrons' responses are plain r²SCAN's. The spectrum is of independent electrons on a finer mesh, with the empty bands raised by HSE06's shift. Tauc's line is fitted where α is 30,000 to 200,000 per cm, and no gap is given where it ends well below the cells' lowest transitions. The index is at 633 nm, from ε∞ in a finite field, with that spectrum's dispersion.", "check_against_measurements": {"summary": "Against measurements on dense films and bulk glasses of oxides and oxynitrides, this method's mean error, and its root-mean-square error in a change, were: density 1% low and 5% (45 cases); Young's modulus 18% low and 21% (29 cases); index 1% high and 3% (34 cases); dielectric constant κ 3% low and 37% (76 cases); Tauc gap 13% low and 23% (31 cases, and 1 with no value). Over amorphous materials of all sorts, they were 1% high and 2% for 50 bond lengths, and 1% high and 13% for 53 coordination numbers. No formation energy or thermal conductivity was compared.", "properties": {"density": {"bar": "met", "least_change_taken_as_resolved": "12%"}, "Young's modulus": {"bar": "missed, with an error in a change of 21% (23% among films), against a bar of 11% and 64% for predicting no change", "least_change_taken_as_resolved": "26%"}, "refractive index": {"bar": "missed, with an error in a change of 4.1% among films, against a bar of 3.5% and 19% for predicting no change", "least_change_taken_as_resolved": "7%"}, "dielectric constant κ": {"bar": "missed, with an error in a change of 37% (45% among films), against a bar of 15% and 90% for predicting no change", "least_change_taken_as_resolved": "45%"}, "Tauc gap": {"bar": "missed, with an error in a change of 23%, against a bar of 9% and 39% for predicting no change", "least_change_taken_as_resolved": "26%"}, "mean bond length": {"bar": "missed, with an error in a change of 2.7% among films, against a bar of 2% and 22% for predicting no change", "least_change_taken_as_resolved": "4%"}, "mean coordination number": {"bar": "missed, with an error in a change of 13% (15% among films), against a bar of 10% and 69% for predicting no change", "least_change_taken_as_resolved": "17%"}}}, "atoms_in_the_cell": {"Al": 23, "B": 19, "N": 6, "O": 54}, "density_g_per_cm3": 2.498, "youngs_modulus_gpa": 84.98, "mean_coordination": 3.738, "mean_bond_length_angstrom": 1.665, "formation_energy_ev_per_atom": -2.669, "static_dielectric_constant": 5.819, "refractive_index": 1.608, "tauc_gap_ev": 6.146, "bulk_modulus_gpa": 61.985, "shear_modulus_gpa": 33.417, "electronic_dielectric_constant": 2.547, "hse06_gap_between_levels_at_gamma_ev": 5.183, "failures": [], "structure_from_the_learned_potential": {"cubic_cell_side_angstrom": 10.577, "positions_angstrom": {"Al": [[3.314, 7.67, 9.464], [6.43, 3.828, 9.619], [1.419, 3.905, 6.555], [1.144, 6.124, 8.72], [9.624, 4.282, 8.947], [1.537, 9.603, 8.401], [10.186, 6.874, 0.527], [9.249, 8.457, 8.617], [10.458, 9.935, 0.539], [8.717, 6.276, 3.17], [8.281, 1.048, 2.244], [0.874, 3.079, 1.368], [4.723, 9.135, 7.789], [2.414, 5.879, 2.056], [4.338, 7.783, 2.137], [3.273, 9.537, 4.637], [6.263, 8.117, 10.27], [0.289, 9.645, 5.922], [9.041, 4.155, 5.603], [6.644, 8.82, 2.899], [1.42, 7.294, 4.248], [3.897, 3.384, 8.13], [5.533, 5.533, 6.968]], "B": [[7.259, 10.117, 8.486], [1.104, 1.133, 6.489], [2.598, 4.533, 10.224], [3.911, 1.668, 4.184], [9.18, 8.236, 4.328], [7.942, 5.737, 0.293], [5.722, 1.267, 8.137], [8.72, 3.386, 0.612], [9.499, 1.514, 4.923], [5.423, 0.107, 3.129], [1.926, 8.353, 1.231], [3.334, 7.246, 6.28], [4.883, 4.907, 1.17], [8.242, 6.146, 7.288], [0.738, 4.347, 3.867], [4.039, 9.773, 0.253], [8.202, 1.75, 8.599], [4.135, 3.818, 5.463], [2.045, 0.651, 0.254]], "N": [[3.296, 8.46, 0.643], [8.792, 6.152, 1.409], [4.826, 9.366, 3.421], [6.023, 10.471, 7.897], [8.056, 4.362, 10.259], [4.24, 5.859, 1.799]], "O": [[2.036, 4.423, 0.936], [4.55, 1.822, 7.884], [5.41, 3.96, 0.506], [1.355, 2.283, 7.028], [9.183, 7.019, 7.679], [4.95, 1.361, 3.321], [3.182, 0.709, 4.756], [4.092, 6.479, 7.056], [10.437, 9.334, 7.68], [10.37, 5.79, 9.762], [1.469, 1.527, 1.075], [1.678, 7.754, 8.64], [0.697, 4.669, 7.901], [1.122, 9.333, 1.637], [3.868, 8.596, 6.13], [1.517, 9.032, 4.736], [3.203, 3.977, 6.566], [2.175, 6.768, 5.77], [3.291, 9.463, 8.691], [1.392, 5.497, 3.478], [9.202, 2.584, 8.586], [2.871, 3.436, 9.523], [5.359, 9.713, 0.048], [8.434, 5.099, 4.336], [2.725, 5.802, 9.654], [3.703, 3.018, 4.445], [8.045, 2.609, 1.463], [6.088, 7.859, 1.579], [1.155, 10.556, 9.92], [1.315, 7.04, 1.127], [7.95, 7.929, 3.683], [6.781, 2.157, 8.748], [0.339, 4.312, 5.219], [9.141, 1.067, 3.737], [6.782, 0.016, 2.699], [0.079, 0.853, 5.54], [9.042, 0.037, 1.11], [6.984, 6.45, 6.944], [9.95, 8.426, 10.262], [5.042, 7.747, 8.975], [10.074, 3.386, 0.359], [8.334, 0.395, 8.544], [5.344, 4.424, 8.371], [10.144, 7.309, 3.887], [9.326, 9.141, 5.244], [8.899, 2.459, 5.656], [7.529, 8.876, 9.027], [5.296, 4.438, 5.589], [7.107, 6.532, 10.179], [0.53, 3.331, 3.051], [2.804, 7.472, 3.096], [1.707, 10.541, 6.859], [8.682, 4.79, 7.261], [3.369, 0.392, 0.346]]}}, "structure_relaxed_by_dft": {"cubic_cell_side_angstrom": 10.566, "positions_angstrom": {"Al": [[3.314, 7.656, 9.467], [6.422, 3.801, 9.605], [1.418, 3.916, 6.551], [1.132, 6.132, 8.71], [9.622, 4.278, 8.954], [1.551, 9.601, 8.394], [10.184, 6.871, 0.543], [9.253, 8.454, 8.618], [10.454, 9.931, 0.544], [8.693, 6.263, 3.171], [8.266, 1.045, 2.244], [0.866, 3.08, 1.362], [4.713, 9.114, 7.77], [2.419, 5.864, 2.067], [4.339, 7.766, 2.143], [3.264, 9.531, 4.631], [6.269, 8.115, 10.254], [0.292, 9.632, 5.923], [9.021, 4.146, 5.609], [6.632, 8.814, 2.895], [1.409, 7.28, 4.251], [3.886, 3.374, 8.11], [5.532, 5.529, 6.961]], "B": [[7.256, 10.1, 8.439], [1.111, 1.138, 6.488], [2.591, 4.528, 10.213], [3.89, 1.678, 4.156], [9.166, 8.224, 4.338], [7.941, 5.73, 0.291], [5.716, 1.252, 8.106], [8.717, 3.385, 0.599], [9.478, 1.5, 4.928], [5.413, 0.11, 3.122], [1.931, 8.352, 1.247], [3.312, 7.232, 6.282], [4.895, 4.887, 1.19], [8.238, 6.149, 7.281], [0.725, 4.339, 3.867], [4.046, 9.767, 0.253], [8.204, 1.747, 8.561], [4.127, 3.827, 5.437], [2.052, 0.664, 0.261]], "N": [[3.299, 8.456, 0.655], [8.792, 6.13, 1.413], [4.819, 9.36, 3.419], [6.018, 10.447, 7.849], [8.043, 4.357, 10.24], [4.247, 5.844, 1.815]], "O": [[2.039, 4.416, 0.943], [4.546, 1.819, 7.856], [5.406, 3.942, 0.504], [1.355, 2.293, 7.024], [9.179, 7.025, 7.67], [4.942, 1.37, 3.306], [3.156, 0.715, 4.722], [4.085, 6.463, 7.044], [10.442, 9.326, 7.679], [10.357, 5.794, 9.762], [1.47, 1.532, 1.086], [1.684, 7.755, 8.632], [0.696, 4.672, 7.898], [1.122, 9.331, 1.65], [3.848, 8.588, 6.125], [1.509, 9.018, 4.732], [3.2, 3.974, 6.547], [2.14, 6.756, 5.788], [3.301, 9.458, 8.699], [1.401, 5.485, 3.49], [9.201, 2.586, 8.569], [2.863, 3.436, 9.502], [5.37, 9.705, 0.04], [8.41, 5.095, 4.347], [2.716, 5.802, 9.645], [3.68, 3.034, 4.415], [8.06, 2.606, 1.467], [6.079, 7.848, 1.575], [1.159, 10.546, 9.917], [1.317, 7.031, 1.15], [7.938, 7.924, 3.678], [6.777, 2.14, 8.737], [0.325, 4.296, 5.22], [9.113, 1.048, 3.742], [6.776, 0.016, 2.69], [0.08, 0.851, 5.539], [9.031, 0.031, 1.111], [6.979, 6.449, 6.92], [9.948, 8.42, 10.262], [5.039, 7.732, 8.969], [10.075, 3.386, 0.328], [8.335, 0.391, 8.462], [5.342, 4.411, 8.355], [10.13, 7.292, 3.888], [9.312, 9.119, 5.266], [8.875, 2.45, 5.662], [7.533, 8.878, 9.02], [5.291, 4.45, 5.564], [7.123, 6.546, 10.167], [0.495, 3.338, 3.038], [2.809, 7.465, 3.108], [1.72, 10.534, 6.854], [8.674, 4.787, 7.263], [3.377, 0.399, 0.352]]}}, "run_times": ["melt and quench on the learned potential PET-MAD-S 1.6 (with VASP's single points, to correct its pressure), 6 runs (102 atoms): 5,255 to 8,296 s each on 4 vCPUs (AMD EPYC).", "r²SCAN+rVV10 relaxation in VASP, 6 runs (102 atoms): 295 to 498 s each on 16 vCPUs (AMD EPYC).", "r²SCAN response to a field in VASP, 4 runs (102 atoms): 407 to 1,092 s each on 16 vCPUs (AMD EPYC, Intel Xeon).", "r²SCAN+rVV10 force constants in VASP, 4 runs (102 atoms): 540 to 730 s each on 16 vCPUs (AMD EPYC).", "r²SCAN+rVV10 elastic constants in VASP, 6 runs (102 atoms): 583 to 1,322 s each on 16 vCPUs (AMD EPYC).", "HSE06 levels in VASP, 4 runs (102 atoms): 68 to 145 s each on 16 vCPUs (AMD EPYC, Intel Xeon).", "r²SCAN optical spectrum in VASP, 4 runs (102 atoms): 299 to 715 s each on 16 vCPUs (AMD EPYC, Intel Xeon)."]}